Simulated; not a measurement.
{"formula": "Sc3Bi2Se", "space_group": "C2/m", "property": "relaxed structure and formation energy", "method": {"name": "r²SCAN+rVV10", "program": "our DFT code", "known_error": "On compounds with a large volume per atom in our tests, it missed measured formation enthalpies by 0.06 eV per atom and volumes by 1.7% on average. Its competing phases and elements may have used one too. Put on one zero, their energies agreed within 0.13 meV per atom in nine of ten, but about one magnetic run in fifty ended in another state."}, "notes": ["A learned potential took the relaxation's first steps, and DFT finished it. No distortion of lower symmetry was looked for, except any that an order of spins or orbitals brings, so the crystal may be unstable against one.", "The hull is built from a list of measured and predicted phases of these elements, in the same method. Most of those were relaxed by a learned potential and then loosely by DFT, which in a few left the potential's cell as it was.", "In our tests the cohesive energies of 22 transition metals missed by 0.4 eV per atom on average, and a compound carries its elements' errors in proportion.", "Without spin–orbit coupling, which lowers free atoms of Tl, Pb, Bi and Po, the cohesive energy is too high.", "The states at the Fermi level are averaged over about 0.1 eV.", "A label such as Sc1 counts that element's sites, in the structure's order.", "The formation energy is relative to hcp Sc (ferromagnetic in r²SCAN+rVV10, unlike the real metal; the moments lower it by about 40 meV per atom), rhombohedral Bi and trigonal Se.", "Our list of phases has no other structure of this formula, so none was compared."], "values": {"formation_energy_eV_per_atom": -1.152, "energy_above_hull_meV_per_atom": 45, "cohesive_energy_eV_per_atom": 4.56, "band_gap_eV": 0.0, "states_at_fermi_level_per_eV_per_atom": 0.43, "unenhanced_sommerfeld_coefficient_mJ_per_K2_per_mol_of_atoms": 1.01, "density_g_per_cm3": 7.14, "volume_Å3_per_atom": 24.48, "magnetic_order": "none", "formation_energy_with_spin_orbit_eV_per_atom": -1.14, "band_gap_with_spin_orbit_eV": 0.0, "states_at_fermi_level_with_spin_orbit_per_eV_per_atom": 0.45, "dimensions_of_bonding": 3, "is_polar": false, "nearest_neighbours_Å": {"Sc–Se": 2.8, "Sc–Bi": 2.9}, "neighbours": {"Sc1": "2 Se at 2.80 Å and 4 Bi (1 at 2.90, 1 at 2.91 and 2 at 2.97 Å)", "Sc2": "2 Se at 2.82 and 2.83 Å and 4 Bi (1 at 2.92, 1 at 2.94 and 2 at 2.98 Å)", "Bi1": "6 Sc (2 at 2.90 and 4 at 2.98 Å) [octahedron, angles 86 to 94°]", "Bi2": "6 Sc (2 at 2.91 and 4 at 2.94 Å) [octahedron, angles 87 to 93°]", "Bi3": "6 Sc (2 at 2.92, 2 at 2.97 and 2 at 2.98 Å) [octahedron, angles 86 to 97°]", "Se": "6 Sc (2 at 2.80, 2 at 2.82 and 2 at 2.83 Å) [SeSc₆ octahedron, angles 85 to 92°]"}, "shortest_distances_of_other_pairs_Å": {"Sc–Sc": 3.78, "Bi–Bi": 3.94}, "lowest_mixture_of_other_formulas": [{"formula": "ScBi", "space_group": "P6_3/mmc", "share_of_atoms": 0.667, "formation_energy_eV_per_atom": -0.864, "structure_is_from": "our own calculations"}, {"formula": "ScSe", "space_group": "P6_3/mmc", "share_of_atoms": 0.333, "formation_energy_eV_per_atom": -1.866, "structure_is_by_analogy": true}], "energy_above_that_mixture_meV_per_atom": 45}, "structure": {"cell": {"a": 7.099, "b": 12.285, "c": 7.141, "beta": 109.36}, "sites": [["Sc", "4i", 0.229, 0, 0.7301], ["Sc", "8j", 0.2472, 0.1733, 0.2599], ["Bi", "2a", 0, 0, 0], ["Bi", "2d", 0, 0.5, 0.5], ["Bi", "4g", 0, 0.3396, 0], ["Se", "4h", 0, 0.1678, 0.5]], "relaxed_in": "r²SCAN+rVV10", "before_relaxation": {"source": "a calculated one from the Alexandria database", "space_group": "C2/m", "cell": {"a": 7.16, "b": 12.355, "c": 7.19, "beta": 109.33}, "sites": [["Sc", "4i", 0.2238, 0, 0.7249], ["Sc", "8j", 0.246, 0.1747, 0.2614], ["Bi", "2a", 0, 0, 0], ["Bi", "2d", 0, 0.5, 0.5], ["Bi", "4g", 0, 0.3419, 0], ["Se", "4h", 0, 0.1687, 0.5]]}}, "notes_on_the_results": {"notes": ["The values with spin–orbit coupling rest on a further run, with no atom moved. All the others leave it out. In our tests on six compounds, our DFT code and VASP differed by 0.01 eV per atom on average in the coupling's effect on the formation energy. The coupling's change in the states at the Fermi level is only rough, above all near a band's edge, since its tetrahedra aren't corrected for the bands' curvature.", "The ScSe in the mixture lies 33 meV per atom below a measured form, which is in space group Fm-3m (COD 1537916).", "No lower state came from starting with parallel spins."]}, "run_times": {"relaxation_and_ground_state": ["The learned potential PET-MAD, first guess at the structure, which DFT may not use (12 atoms): 19 s on 4 vCPUs (AMD EPYC).", "Our DFT code, r²SCAN+rVV10 single point (12 atoms, 32 k-points, spin-polarised): 24 s on 4 vCPUs (AMD EPYC).", "Our DFT code, r²SCAN+rVV10 single point, 4 runs (12 atoms): from 9 s (5×5×5 k-mesh, light settings) to 17 s (288 k-points) on 16 vCPUs (AMD EPYC), summing to 52 s.", "Our DFT code, r²SCAN+rVV10 relaxation (12 atoms, 135 k-points, 4 steps): 13 s on 16 vCPUs (AMD EPYC).", "Our DFT code, r²SCAN+rVV10 single point with band energies (12 atoms, 180 k-points, bands at 230 k-points): 28 s on 16 vCPUs (AMD EPYC).", "Our DFT code, r²SCAN+rVV10 single point with density of states (12 atoms, 4×4×4 k-mesh, 8×8×8 k-mesh for the density of states): 15 s on 16 vCPUs (AMD EPYC).", "Our DFT code, r²SCAN+rVV10+SOC single point with density of states (12 atoms, 4×4×4 k-mesh, 8×8×8 k-mesh for the density of states): 44 s on 16 vCPUs (AMD EPYC).", "Together these used 43 vCPU-minutes."]}}